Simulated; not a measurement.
{"formula": "Tl2Cu2SnS4", "space_group": "Ibam", "property": "each d shell's own U and V, and the gap and moments with them", "method": {"name": "linear response for U and V, starting from the crystal as relaxed in r²SCAN", "program": "dft", "settings": {"element": "Cu"}, "run_in": "PBEsol+U+V", "as_run": ["Linear response in the DFT code, in PBEsol, gives this crystal no U. Cu has a full d shell, with every orbital at least 97% filled, and a full shell barely responds to a shift of its levels, so that a U from it would mean nothing."], "in_general": "U, the repulsion within a d shell, and V, that with the ligands' p shells, come from their occupations' response to shifted levels, self-consistently in PBEsol, on the ground state's structure and magnetic order. A U belongs to its functional and orbitals, here the 2+ ions'. Gaps missed measured ones by 0.7 eV on average. A 3d oxide's valence top can be falsely O p, as in LiCoO₂. The DFT code calculates the states, their responses and each U and V. Our own scripts take means, gaps and orbitals' shares from its outputs, and the middle of any V that it gives only as a range."}, "values": {"mean_U_by_linear_response_in_eV": null, "mean_V_to_the_ligands_by_linear_response_in_eV": null, "band_gap_by_PBEsol+U+V_in_eV": null, "largest_moment_of_an_atom_by_PBEsol+U+V_in_μB": null, "d_share_of_the_valence-band_top_by_PBEsol+U+V_in_%": null}, "structure": {"cell": {"a": 5.29, "b": 11.503, "c": 13.614}, "sites": [["Tl", "8j", 0.2364, 0.3789, 0], ["Cu", "8g", 0, 0.2748, 0.25], ["Sn", "4a", 0, 0, 0.25], ["S", "16k", 0.2328, 0.1308, 0.1448]], "relaxed_in": "r²SCAN", "starting_structure": "a measured one from the Crystallography Open Database"}, "notes_on_the_results": {"notes": ["Linear response in the DFT code, in PBEsol, gives this crystal no U. Cu has a full d shell, with every orbital at least 97% filled, and a full shell barely responds to a shift of its levels, so that a U from it would mean nothing."]}, "run_times": {"this_calculation": ["PBEsol+U+V ground state (18 atoms, 9 k-points): 3 s on 16 vCPUs (AMD EPYC)."]}}